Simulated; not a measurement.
{"formula": "GdMnO3", "space_group": "Pnma", "property": "relaxed structure and ground state", "method": {"name": "r²SCAN0", "program": "dft", "in_general": "The crystal is relaxed with density functional theory in a plane-wave PAW code, using r²SCAN0, a hybrid of r²SCAN with a quarter of exact exchange, with spin. DFT starts from a learned potential's guess (PET-MAD or PET-OMat) where that lies near the starting structure, and from the starting structure too where the guess goes far. A few collinear magnetic orders are tried wherever a moment survives, and the relaxation keeps the starting symmetry unless such an order lowers it. All this is at 0 K, for perfectly ordered crystals, without zero-point energy, spin–orbit coupling, a Hubbard U or long-range dispersion forces. Here r²SCAN relaxes each crystal first and searches its magnetic orders. r²SCAN0 then relaxes it again on a coarser k-mesh, and its energy is corrected to the usual mesh by the change that r²SCAN shows between the two. In HSE06, where we tested it, that leaves an error of about 2 meV per atom in an insulator, and up to 20 in a metal. Where both functionals give a crystal no moments and a gap of over 0.15 eV, and r²SCAN shows that the coarser mesh displaces its structure, that is corrected in the same way."}, "structure": {"cell": {"a": 5.852, "b": 7.394, "c": 5.309}, "sites": [["Gd", "4c", 0.0809, 0.25, 0.4838], ["Mn", "4a", 0, 0, 0], ["O", "4c", 0.4684, 0.25, 0.6033], ["O", "8d", 0.1734, 0.5502, 0.7074]], "relaxed_in": "r²SCAN0", "starting_structure": "a measured one from the Crystallography Open Database", "before_relaxation": {"space_group": "Pnma", "cell": {"a": 5.866, "b": 7.431, "c": 5.318}, "sites": [["Gd", "4c", 0.0807, 0.25, 0.4834], ["Mn", "4a", 0, 0, 0], ["O", "4c", 0.471, 0.25, 0.603], ["O", "8d", 0.1754, 0.5508, 0.7057]]}}, "values": {"volume_Å3_per_atom": 11.49, "density_g_per_cm3": 7.52, "formation_energy_eV_per_atom": -2.977, "band_gap_eV": 3.12, "least_direct_gap_eV": 3.12, "magnetic_order": "ferrimagnetic", "net_spin_moment_μB_per_formula_unit": 3.0, "largest_atomic_spin_moment_μB": 6.9}, "measured": ["Measured at an unlisted temperature: a = 5.866 Å, b = 7.431 Å and c = 5.318 Å (Mori et al., Materials Letters 54, 238, 2002; COD 1531806). The relaxed volume is 0.9% smaller. In the measured cell, the relaxed fractional coordinates put every atom within 0.02 Å of its measured place."], "notes_on_the_results": {"notes": ["Relaxed GdMnO₃: space group Pnma, 20 atoms in the primitive cell, 11.49 Å³ per atom, 7.52 g/cm³", "Neighbours: Gd has 8 O at 2.29 to 2.58 Å [1 more O at 3.19 Å]. Mn has 6 O (2 at 1.89, 2 at 1.94 and 2 at 2.24 Å) [MnO₆ octahedron, uneven bonds, angles 86 to 94°]. O1 has 2 Mn at 1.94 Å (145° apart) and 2 Gd at 2.29 and 2.35 Å. O2 has 2 Mn at 1.89 and 2.24 Å and 3 Gd (1 at 2.33, 1 at 2.53 and 1 at 2.58 Å). The shortest Gd–Mn distance is 3.07 Å, Mn–Mn 3.70 Å and Gd–Gd 3.82 Å.", "Formation energy: −2.977 eV per atom, from hcp Gd (space group P6_3/mmc, antiferromagnetic in the lowest state that our search found in r²SCAN0, unlike the real metal), antiferromagnetic δ-Mn (space group Im-3m, not its usual form) and O₂ molecules.", "Magnetism: ferrimagnetic, with a net moment of 3.00 μB per formula unit (μ₀M = 0.609 T). Spins are opposed in all of the Gd–Mn pairs at 3.07 Å and in all at 3.20 Å. The pairs of Mn spins that O bridges at over 140° are Mn–O–Mn at 3.70 Å (145°) and 3.95 Å (146°). The moments within atomic spheres, whose radii are about 0.4 of each atom's shortest bond and so grow with it, are Gd 6.90, Mn −3.34, O1 −0.03, O2 −0.07 μB. r²SCAN searched the magnetic orders from 37 collinear starts, and its best with opposed spins was then relaxed in r²SCAN0, as were parallel spins. In r²SCAN0 it lies 8.8 meV per Gd or Mn atom below them. In r²SCAN itself, the best order with opposed spins lies 13.8 meV per Gd or Mn atom below parallel spins. The parallel state has little or no gap there.", "r²SCAN had relaxed the crystal to 11.58 Å³ per atom.", "Band gap (r²SCAN0): 3.12 eV, direct, at Γ. Both edges belong to the minority spin. On this structure r²SCAN's gap is 0.37 eV, and direct, at a point near k = (0, 0, 0.19). Here k is in the reciprocal axes of the conventional cell."]}, "run_times": {"this_calculation": ["r²SCAN single point, 8 runs (20 atoms, spin-polarised): from 23 s (32 k-points) to 51 s (72 k-points, light settings) on 4 vCPUs (Intel Xeon), summing to 5.2 min.", "r²SCAN single point, 40 runs (spin-polarised): from 6 s (20 atoms, 72 k-points, light settings) to 72 s (40 atoms, 96 k-points) on 16 vCPUs, summing to 11 min.", "r²SCAN relaxation, 2 runs (spin-polarised): 19 s (20 atoms, 72 k-points, 6 steps) and 1.9 min (40 atoms, 36 k-points, 5 steps) on 16 vCPUs (AMD EPYC).", "r²SCAN0 single point, 3 runs (20 atoms, spin-polarised): from 48 s (36 k-points) to 1.8 min (32 k-points) on 16 vCPUs (Intel Xeon), summing to 4.3 min.", "PBEsol+U single point, 4 runs (20 atoms, 18 k-points, spin-polarised): 7 to 20 s each on 4 vCPUs (Intel Xeon), summing to 54 s.", "PBEsol+U search for the lowest filling of the orbitals, 2 runs (20 atoms, 18 k-points, spin-polarised, light settings): 20 to 41 s each on 4 vCPUs (Intel Xeon).", "r²SCAN0 single point, 2 runs (20 atoms, 32 k-points, spin-polarised): 3.7 to 5.1 min each on 16 vCPUs (Intel Xeon).", "r²SCAN0 relaxation, 2 runs (20 atoms, 32 k-points, spin-polarised, 5 steps): 3.7 to 4.7 min each on 16 vCPUs (Intel Xeon).", "r²SCAN single point with band energies, 2 runs (20 atoms, 160 k-points, spin-polarised): 17 s (bands at 9 k-points) and 31 s (bands at 127 k-points) on 16 vCPUs (Intel Xeon).", "r²SCAN0 single point with band energies (20 atoms, 36 k-points, bands at 1 k-point, spin-polarised): 51 s on 16 vCPUs (Intel Xeon).", "Together these used 10 vCPU-hours."]}}